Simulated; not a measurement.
{"formula": "Sr2GaSn", "space_group": "P2_1/m", "property": "optical response and colour of a metal", "method": {"name": "r²SCAN", "program": "dft", "known_error": "In our tests on 21 metals, its reflectance near 633 nm missed the measured one by 4 percentage points in the median, but by 19 to 28 in copper, TiN and AuAl₂, and in an earlier test by 38 in VN."}, "notes": ["The spectrum is that of independent particles, without local fields or spin–orbit coupling. The free electrons' damping isn't calculated, but taken as 0.1 eV. The transitions between bands are smeared by 0.1 eV, and their lifetimes, which would smooth peaks and dips, are left out.", "A reflectance is a flat surface's at normal incidence, and the colour is that of its mirror reflection in daylight. They and ε are means over polarisations. The film is free-standing and has that mean ε, and the sunlight is AM1.5G. The sphere is far smaller than the wavelength, and a value for a range is a mean over photon energy.", "The lowest plasmon is taken as the first energy at which ε₁ rises through zero with an ε₂ under 2, or under 5 if that zero is sharp. The strongest peak of energy loss can lie far higher. Over 8 eV ε₁ often grazes zero, so the plasmon can be many eV wide, and another zero could have counted. Its energy hasn't been tested against measurement."], "structure": {"cell": {"a": 6.513, "b": 4.482, "c": 9.481, "beta": 107.49}, "sites": [["Sr", "2e", 0.2045, 0.25, 0.4264], ["Sr", "2e", 0.7146, 0.25, 0.9339], ["Ga", "2e", 0.143, 0.25, 0.7862], ["Sn", "2e", 0.6469, 0.25, 0.2836]], "relaxed_in": "r²SCAN", "starting_structure": "a calculated one from the Alexandria database"}, "values": {"unscreened_plasma_energy_of_free_electrons_eV": 2.17, "least_unscreened_plasma_energy_over_polarisations_eV": 1.18, "polarisation_of_plasmon_and_onset": "in the direction in which the crystal conducts best", "lowest_plasmon_eV": 11.14, "interband_onset_eV": null, "reflectance_percent": {"450 nm": 45, "550 nm": 46, "633 nm": 46, "650 nm": 46}, "permittivity_at_633_nm": {"ε1": 7.2, "ε2": 18}, "interband_ε2": {"0.5 eV": 3.0, "0.75 eV": 6.4, "1 eV": 7.9, "1.25 eV": 13, "1.5 eV": 12, "2 eV": 18, "3 eV": 12, "5 eV": 5.4}, "colour_CIELAB": {"L*": 73, "a*": 2, "b*": 0, "C*": 2}, "sunlight_absorbed_by_an_opaque_piece_percent": 57, "daylight_through_a_10_nm_film_percent": 28, "width_of_hyperbolic_range_eV": 0.23, "absorption_of_a_small_sphere_in_water_um2_per_um3": {"400 to 700 nm": 14, "700 to 1350 nm": 5.2}, "mean_interband_ε2_from_800_to_2500_nm": 9.0}, "ground_state": {"method": "r²SCAN", "program": "dft", "energy_above_hull_meV_per_atom": 38, "magnetic_order": "none"}, "notes_on_the_results": {"notes": ["The free electrons' plasma energy is 2.17 eV (2.9 at 39° from c, 2.1 along b and 1.2 at 22° from a). The plasmon is given for light polarised in the direction in which the crystal conducts best. That polarisation's ε₁ first rises through zero at 0.94 eV, but with an ε₂ of 9.0 that is too damped to count as a plasmon. The lowest zero that is sharp, or has little loss, is the plasmon at 11.14 eV.", "Up to 8 eV, the mean ε₂ of the transitions between bands has a local peak of 18 at 2.0 eV. For light polarised in the direction in which the crystal conducts best, the ε₂ of the transitions between bands is already over 1 at 0.3 eV, the lowest energy that is looked at, so no onset is given. A clear window, in which it stays under 1 just above the plasmon, is looked for only where the plasmon lies under 5 eV.", "At 633 nm, by axis, ε is 1.8 + 28i along b, 5.6 + 8.9i at 39° from c and 14 + 17i at 22° from a. Depending on the polarisation, the reflectance runs from 34 to 58%, a contrast of 24 points.", "The absorption of a small sphere of it in water has no strong, clear peak between 0.5 and 5 eV, but rises to 90 μm² per μm³ by 5 eV. The sphere's plasmon needs ε₁ near −3.5 and a small ε₂.", "From 0.34 eV to 0.57 eV the crystal is hyperbolic: ε₁ is negative for one polarisation and positive for another, and in both larger in size than ε₂. The loss matters least at 0.48 eV, where ε is −21 + 10i at 40° from c and 12 + 5.9i at 22° from a. Its lower end is set by the positive ε₁, and just beyond it ε is 7.1 + 7.2i at 23° from a. Its upper end is set by the negative ε₁, and just beyond it ε is −8.8 + 9.2i at 40° from c.", "The remaining notes are on the crystal's structure and ground state.", "Another structure of this formula, one built by analogy with a form of Sr₂GaSi, in space group Amm2, lies 6 meV per atom below the crystal."]}, "run_times": {"this_property": ["r²SCAN single point with independent-particle optics (8 atoms, 240 k-points, 120-point k-mesh for the optics, 139 bands, k·p interpolation between the k-points): 2.1 min on 4 vCPUs (AMD EPYC)."]}}